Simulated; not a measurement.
{"title": "A matched pair for the selective deposition of HfO₂: Hf(NMe₂)₄, with SiMe₂Cl₂ as the inhibitor, on W(110) and on HfO₂", "precursor": "Hf(NMe₂)₄ [tetrakis(dimethylamido)hafnium]", "inhibitor": "SiMe₂Cl₂ [dichlorodimethylsilane]", "series": ["Selective deposition: Hf(NMe₂)₄ [tetrakis(dimethylamido)hafnium], after each inhibitor, on two surfaces. The first is bare W(110), and the second is amorphous HfO₂ with 6.7 OH per nm²"], "method": "Plane-wave PAW DFT, on periodic slabs. Learned potentials quenched any glass and proposed the poses and paths, and r²SCAN+rVV10 refined the lowest, so it gives the structures, bond lengths and charges. The other functionals' energies are single points on those structures, with hybrids only where the slab has a gap. A lower pose or path may exist, and only a few sorts of first reaction were searched. On a layer those were up to three sorts at what is left of the surface, and one attack on the inhibitor.", "known_errors": "Such calculations failed our test of whether they predict a measured selectivity. A kinetic rule, which we fixed beforehand, turned their energies into a call of growth on one surface, on the other, or with no selectivity. It was right for 22 of 50 published cases (44%), where always saying “no selectivity” is right for 25. Of the 25 selective cases it got 6 and had 3 backwards, and it called 9 of the other 25 selective. Where all the functionals agreed it was right for 19 of 38. On 24 further cases it got 11, as does that same guess. This tests the slabs, the energies and that rule together, and says nothing of any one energy's accuracy. The simpler comparisons of rates that are given here weren't tested themselves, and neither they nor the methods' agreement should be read as a forecast of whether or where a film grows. Each surface is one small, ideal patch, which is taken to stay as it is. A rate is that of the most reactive site that was found, however scarce, so a face with few such sites can seem as reactive as one with many. Steps, grain boundaries, dirt, later reactions, the precursor's decomposition in the gas and the growth of nuclei are left out, so a ratio of first steps' rates isn't a film's selectivity. This method's transition states missed our check against measurements: r²SCAN+rVV10 put 18 of 19, mostly of small molecules on silicon and metals, lower against the gas than experiments do, and was off by 0.38 eV on average (76% of their mean size, or 3.7 decades in a rate at 250 °C), and rev-vdW-DF2 by 0.30 eV (59%). A second check judged r²SCAN+rVV10's mean errors by pass marks that we fixed beforehand. Its measurements are mostly of small molecules, and its desorptions mostly of weakly bound ones, near 200 K. The 55 free-energy barriers to desorption from metals were 22% off, mostly too high, which passes, but is no better than guessing one value for all (rev-vdW-DF2 was 30% off, mostly too low, and misses). Without Au and Ag r²SCAN+rVV10's error is 32%, which would miss. The 31 on bare oxides and graphite were 18% off, which passes (rev-vdW-DF2 was 29% off, and misses). The 20 prefactors of desorption were 1.5 decades off, mostly too high, which only just passes, but is no better than guessing one value for all. The 16 free-energy barriers to a first reaction on metals were 26% off, mostly too low, which misses (rev-vdW-DF2 was 26% off, mostly too low, and misses). The 14 free-energy barriers to a layer's decomposition on metals were 51% off, mostly too high, which misses, and is no better than guessing one value for all (rev-vdW-DF2 was 50% off, and misses). The worst was four times too high, in a perfect layer that left its fragments no free site, and 3 more layers gave no value. The 10 chances that a precursor reacts at a collision were 4.2 decades off, too high in 8, which misses, and is no better than guessing one value for all (rev-vdW-DF2 was 4.0 decades off, too high in 8, and misses). About half of those references are our estimates from the dose that saturates a face, whereas the calculation is for its best site. The 12 chances that H₂ or CH₄ reacts at a collision with a metal were 1.6 decades off, too high in 12, which passes (rev-vdW-DF2 was 1.0 decades off, too high in 10, and passes). The 43 full layers' densities were 27% off, which misses. On metals the outcome was right for 42 of 43 molecules that react on heating, and 18 of 27 that leave whole, which misses. Another 5 of its slowest cases hadn't ended. No rate was checked for a precursor of Mo, Ru or Hf, on a native oxide, or for any precursor on a layer.", "definitions": "Energies are electronic ones, in eV, with no zero-point term. A binding energy, a top and a reaction energy count from the surface and the molecule apart, and are negative where they lie lower. A reaction's top is its highest saddle, or what stands in for one, and its products may lie higher still. Its barrier is that top above the whole molecule's bound state, as it's given. No barrier was searched between that state and the gas or a path's start, so the desorption barrier is taken as the binding's size. A reaction's values are those of the site where its path was followed, and its product may lie lower at another. A table of the fastest reaction's rates takes each method's own fastest at each temperature. Where an earlier saddle is given, though, it does lie between the gas and the bound state, and the top is the highest after it. But on a layer each reaction's way in from the gas was followed too, and gives the top where it's the harder step. A layer's loss counts from the intact layer, with any co-reactant apart. It's that of one of the better-held molecules, so a weaker one may go sooner, and the last ones later. A method that has no value for it is given r²SCAN+rVV10's in the fates. Those and the uptakes are a freshly dosed layer's, before any co-reactant. A star marks what is bound to the surface, and ·H a molecule or ligand that has taken up a hydrogen.", "rates": {"about": "Rates are by transition-state theory, from each named method's energies on r²SCAN+rVV10's structures, with a value for each temperature. The spread is the range of the methods' logarithms. rev-vdW-DF2 and optB88-vdW are close kin, so their agreement shows little. Gases are ideal, with their translation, rigid rotation, symmetry number and spin. Calculated vibrations are r²SCAN+rVV10's harmonic ones, of the whole molecule and of the surface's light atoms that it engages. A small imaginary one counts as real, and any under 50 cm⁻¹ is raised to that. Estimated vibrations come from a rule of ours, which turns a gas's rigid motions into soft vibrations and is fitted to calculated ones, so their prefactors are only typical ones. On 919 calculated states, most of them outside that fit, it misses the free energy's thermal part by 12% on average (about 13-fold in a rate at 280 °C), and by far more with bulky ligands, so it's shifted to match a like calculated state where there is one. For a bulky precursor that is bonded or reacting on an insulator's layer, that shift instead comes from fits of ours to how tightly its structure is held, made on about 4,000 calculated states. With each face left out in turn, they miss those states' thermal part by 5% on average (about threefold in a rate at 250 °C). They're less sure in the most crowded states, and at a top that is no saddle. On a conductor's layer the same fits are used, and are less sure, since they were made on insulators. They're corrected there by half of their mean miss on the clean face, for that precursor or else for others. Every site is taken to cover 0.2 nm², to match the calculated one, to ignore its neighbours and to trap each molecule that strikes it while it's empty. Desorption follows from that by detailed balance. Where an earlier saddle lies between the gas and the bound molecule, desorption has to cross that too. “At once” marks a constant over kT/h, about 10¹³ s⁻¹, where this theory fails and no spread is given. A reaction's rate is how fast an unreacted site is converted for good, if that were its only reaction. A product can fall back until its by-product leaves, or until a further step uses it up, which is assumed to take a second. Only the time that a site spends unreacted is counted, so a rate can exceed that step's. A layer's group that leaves as a molecule counts as lost only once it's in the gas. An H atom that splits off an arriving molecule on a metal is assumed not to return. The rate includes the wait for a molecule, so it can't exceed the collisions, and methods that all reach that limit may still differ on the barrier. Tunnelling, other conformers and a weakly bound molecule's free gliding are left out, so the spread isn't the whole error. These are single steps on an ideal face, and not rates of growth.", "celsius": [150, 250, 350], "pressures_Pa": {"precursor": 10, "inhibitor": 100}}, "surfaces": {"W(110)": {"is": "bare W(110)", "work_function_eV": {"r²SCAN+rVV10": 4.99}}, "HfO₂": {"is": "amorphous HfO₂ with 6.7 OH per nm²", "note": "This is one patch of 1.2 nm² of one glass, whose sites differ from each other and from other patches'.", "slab's_band_edges_from_the_vacuum_eV": {"r²SCAN+rVV10": {"highest_filled": -5.69, "lowest_empty": -1.4}, "HSE06-D3(BJ)": {"highest_filled": -6.39, "lowest_empty": -1.07}}}}, "precursor_on_the_clean_surfaces": {"W(110)": {"cell": "1.13 nm², 64 atoms before the gas, 3×3 k-points and 510 eV", "whole_molecule": {"held_by": "3 bonds between its Hf and the face's W and 3 bonds between its N and the face's W", "shortest_distances_Å": {"its Hf to the face's W": 2.97, "its N to the face's W": 2.3}, "its_most_stretched_bond": "Hf–N, by 7%", "bader_charge_of_the_bound_molecule_e": -0.37, "binding_energy_eV": {"r²SCAN+rVV10": -4.02, "rev-vdW-DF2": -3.41, "optB88-vdW": -3.36, "spread": "0.66 eV (16%)"}, "vibrations": "calculated", "desorption": {"log10_rate_constant_per_second": {"r²SCAN+rVV10": [-23.7, -14.6, -8.5], "rev-vdW-DF2": [-16.6, -8.8, -3.6], "optB88-vdW": [-15.9, -8.3, -3.2], "spread": [7.8, 6.3, 5.3]}}}, "fastest_reaction_by_r²SCAN+rVV10_at_250_C": {"equation": "Hf(NMe₂)₄ → C₈H₂₃HfN₄* + H*, by C–H scission", "sort": "scission of one of its C–H bonds", "lengths_at_its_top_Å": {"C–H, parting": 1.48}, "bader_charge_of_the_gas's_atoms_at_its_end_e": -1.24, "barrier_eV": {"r²SCAN+rVV10": 0.4, "rev-vdW-DF2": 0.37, "optB88-vdW": 0.44, "spread": "0.07 eV (18%)"}, "reaction_energy_eV": {"r²SCAN+rVV10": -4.89, "rev-vdW-DF2": -4.13, "optB88-vdW": -3.96, "spread": "0.93 eV (19%)"}, "vibrations": "calculated"}, "log10_rate_of_the_fastest_reaction_per_site_per_second": {"r²SCAN+rVV10": [4.1, 4.1, 4.0], "rev-vdW-DF2": [4.1, 4.1, 4.0], "optB88-vdW": [4.1, 4.1, 4.0], "spread": [0.0, 0.0, 0.0]}, "other_reactions": [{"equation": "Hf(NMe₂)₄ → Hf(NMe₂)₃* + NMe₂*", "doubts": ["Some of these results are doubtful; see the notes after them."], "r²SCAN+rVV10": {"reaction_energy_eV": -4.24}, "notes_on_the_results": {"doubts": ["At 250 °C its product mostly falls back.", "One of its bonds parts where no saddle was located, so its saddle is that of another stage."]}}]}, "HfO₂": {"doubts": ["Some of these results are doubtful; see the notes after them."], "whole_molecule": {"held_by": "1 bond between its Hf and the face's O, 1 bond between its N and the face's Hf and 1 hydrogen bond between its N and the face's H", "shortest_distances_Å": {"its Hf to the face's O": 2.13, "its N to the face's Hf": 2.33, "its N to the face's H": 1.88}, "its_most_stretched_bond": "Hf–N, by 11%", "bader_charge_of_the_bound_molecule_e": 0.07, "binding_energy_eV": {"r²SCAN+rVV10": -2.19, "rev-vdW-DF2": -1.83, "optB88-vdW": -2.14, "HSE06-D3(BJ)": -2.18, "ωB97M-V": -2.24, "spread": "0.41 eV (19%)"}, "vibrations": "calculated", "desorption": {"log10_rate_constant_per_second": {"r²SCAN+rVV10": [-2.5, 2.2, 5.5], "rev-vdW-DF2": [1.7, 5.7, 8.3], "optB88-vdW": [-1.9, 2.7, 5.9], "HSE06-D3(BJ)": [-2.4, 2.3, 5.5], "ωB97M-V": [-3.2, 1.7, 5.0], "spread": [4.9, 4.0, 3.3]}}}, "fastest_reaction_by_r²SCAN+rVV10_at_250_C": {"equation": "O–H* + Hf(NMe₂)₄ → O–Hf(NMe₂)₃* + HNMe₂", "doubts": ["Some of these results are doubtful; see the notes after them."], "sort": "exchange of its NMe₂ with the face's O–H", "lengths_at_its_top_Å": {"O–H, parting": 1.1, "H–N, forming": 1.5, "Hf–O, forming": 2.56}, "barrier_eV": {"r²SCAN+rVV10": 0.13, "rev-vdW-DF2": 0.16, "optB88-vdW": 0.12, "HSE06-D3(BJ)": 0.13, "ωB97M-V": 0.11, "spread": "0.05 eV (38%)"}, "desorption_barrier_of_the_by_product_eV": {"r²SCAN+rVV10": 1.08, "rev-vdW-DF2": 0.94, "optB88-vdW": 1.08, "HSE06-D3(BJ)": 0.92, "ωB97M-V": 1.17, "spread": "0.25 eV (23%)"}, "vibrations": "calculated and estimated", "notes_on_the_results": {"doubts": ["Another proposed path, which might be lower, came to nothing in DFT."]}}, "log10_rate_of_the_fastest_reaction_per_site_per_second": {"r²SCAN+rVV10": [4.1, 4.1, 4.0], "rev-vdW-DF2": [4.1, 4.1, 3.9], "optB88-vdW": [4.1, 4.1, 4.0], "HSE06-D3(BJ)": [4.1, 4.1, 4.0], "ωB97M-V": [4.1, 4.1, 4.0], "spread": [0.0, 0.0, 0.1]}, "other_reactions": [{"equation": "Hf(NMe₂)₄ → HfC₈H₂₄N₄(H)*, with what it took from the face in brackets", "no_result": "DFT followed it, but its top, its product or its rate was unsound, so its values are left out. As calculated it wasn't clearly faster than those that are given, though it might be."}, {"equation": "Hf(NMe₂)₄ → Hf(NMe₂)₃* + NMe₂*", "no_result": "DFT followed it, but its top, its product or its rate was unsound, so its values are left out. As calculated it wasn't clearly faster than those that are given, though it might be."}], "notes_on_the_results": {"doubts": ["The face has rearranged under the bound molecule, in that 1 of its Hf–O bonds parted. The binding includes that, and no barrier to it was searched for."]}}}, "inhibitor_on_the_clean_surfaces": {"W(110)": {"cell": "1.13 nm², 64 atoms before the gas, 3×3 k-points and 510 eV", "whole_molecule": {"held_by": "2 bonds between its Cl and the face's W", "shortest_distances_Å": {"its Cl to the face's W": 2.73}, "bader_charge_of_the_bound_molecule_e": -0.06, "binding_energy_eV": {"r²SCAN+rVV10": -0.84, "optB88-vdW": -0.72}, "vibrations": "calculated"}, "fastest_reaction_by_r²SCAN+rVV10_at_250_C": {"equation": "SiMe₂Cl₂ → SiC₂H₆* + Cl* + Cl*, in which further bonds part too", "doubts": ["Some of these results are doubtful; see the notes after them."], "sort": "scission of its Si–Cl bond", "lengths_at_its_top_Å": {"Si–Cl, parting": 2.16}, "bader_charge_of_the_gas's_atoms_at_its_end_e": -1.5, "reaction_energy_eV": {"r²SCAN+rVV10": -3.67, "rev-vdW-DF2": -3.18, "optB88-vdW": -2.98, "spread": "0.69 eV (19%)"}, "vibrations": "calculated", "log10_prefactor_per_second_at_250_C": 12.1, "notes_on_the_results": {"doubts": ["Bonds other than its own changed too, and the energies include that.", "Its reaction energy is that of a lower form of the product, to which no way was calculated."]}}, "other_reactions": [{"equation": "SiMe₂Cl₂ → SiC₂H₆* + Cl* + Cl*", "doubts": ["Some of these results are doubtful; see the notes after them."], "r²SCAN+rVV10": {"reaction_energy_eV": -3.71}, "notes_on_the_results": {"doubts": ["Its reaction energy is that of a lower form of the product, to which no way was calculated."]}}]}}, "inhibitor_layers": {"W(110)": {"form": "a layer of SiC₂H₆ and Cl from SiMe₂Cl₂, held by Si–W bonds (SiMe₂Cl₂ → SiC₂H₆* + 2 Cl*)", "doubts": ["Some of these results are doubtful; see the notes after them."], "molecules_in_the_cell": 3, "molecules_per_nm2": 2.0, "height_Å": 4.5, "bonds_to_the_face_of_its_largest_fragment": {"Si–W": {"for_each_molecule": 3.0, "mean_Å": 2.66}, "C–W": {"for_each_molecule": 0.3, "mean_Å": 2.61}}, "share_of_the_face_hidden_from_above": 0.83, "widest_opening_from_above_Å": 2.4, "widest_opening_with_one_missing_Å": 4.2, "energy_of_adding_the_first_eV": {"r²SCAN+rVV10": -3.56, "rev-vdW-DF2": -3.16, "optB88-vdW": -3.0, "spread": "0.56 eV (16%)"}, "loss_by_heat": {"equation": "C₂H₆Si* → CH₃* + CH₃Si*", "doubts": ["Only the scission of one of each molecule's Si–C bonds was searched. Its other bonds may part far sooner.", "Some of these results are doubtful; see the notes after them."], "top_eV": {"r²SCAN+rVV10": 0.43, "rev-vdW-DF2": 0.37, "optB88-vdW": 0.36, "spread": "0.07 eV (16%)"}, "reaction_energy_eV": {"r²SCAN+rVV10": -0.12, "rev-vdW-DF2": -0.08, "optB88-vdW": -0.06, "spread": "0.06 eV (50%)"}, "vibrations": "calculated and estimated", "log10_rate_of_crossing_its_top_per_molecule_per_second": {"r²SCAN+rVV10": [8.1, 9.1, 9.8], "rev-vdW-DF2": [8.8, 9.7, 10.2], "optB88-vdW": [8.9, 9.7, 10.3], "spread": [0.8, 0.6, 0.5]}, "notes_on_the_results": {"doubts": ["By r²SCAN+rVV10 at 250 °C its product mostly falls back, so its rate of crossing is an upper limit on its decomposing by this path.", "In C₂H₆Si* → CH₃* + CH₃Si* nothing was followed to the gas. Its products lie where the path ended, which may be far above their lowest places. So the molecule may decompose nearly as fast as it crosses that top."]}}, "notes_on_the_results": {"doubts": ["The program warned of the cell with 2 molecules (density in vacuum).", "The program warned of the cell with 3 molecules (density in vacuum).", "The program warned of the cell with 4 molecules (density in vacuum).", "The program warned of the layer with a hole (density in vacuum)."]}}, "HfO₂": {"form": "a layer of SiC₂H₆Cl from SiMe₂Cl₂, held by Si–O bonds, in place of some of the face's H (SiMe₂Cl₂ + H* → SiC₂H₆Cl* + HCl)", "molecules_in_the_cell": 4, "molecules_per_nm2": 3.3, "height_Å": 3.1, "bonds_to_the_face": {"Si–O": {"for_each_molecule": 1.0, "mean_Å": 1.63}}, "share_of_the_face_hidden_from_above": 0.86, "widest_opening_from_above_Å": 2.3, "widest_opening_with_one_missing_Å": 2.9, "face's_protons_left_in_the_cell": {"O–H": 4}, "energy_of_adding_the_first_eV": {"r²SCAN+rVV10": -0.65, "rev-vdW-DF2": -0.56, "optB88-vdW": -0.69, "HSE06-D3(BJ)": -0.73, "ωB97M-V": -0.7, "spread": "0.17 eV (26%)"}, "loss_by_heat": {"equation": "C₂H₆ClOSi* + H* → C₂H₇ClOSi", "doubts": ["Some of these results are doubtful; see the notes after them."], "top_eV": {"r²SCAN+rVV10": 0.78, "rev-vdW-DF2": 0.6, "optB88-vdW": 0.58, "HSE06-D3(BJ)": 0.78, "ωB97M-V": 0.8, "spread": "0.22 eV (28%)"}, "vibrations": "calculated", "log10_rate_per_molecule_per_second": {"r²SCAN+rVV10": [1.8, 5.2, 7.2], "rev-vdW-DF2": [5.5, 7.8, 8.9], "optB88-vdW": [2.8, 6.0, 8.1], "HSE06-D3(BJ)": [0.3, 4.0, 6.4], "ωB97M-V": [-0.2, 3.5, 6.0], "spread": [5.7, 4.3, 2.9]}, "notes_on_the_results": {"doubts": ["Its saddle is very loose, or another motion's.", "The layer is crowded, in that its weakest molecule gains 0.7 eV less than a lone one in r²SCAN+rVV10. Any one molecule's loss can relieve that, so a fast loss may only thin the layer."]}}}}, "precursor_on_a_full_layer": {"W(110)": {"note": "These take the layer as given, though r²SCAN+rVV10 doesn't show it to stay at 150 or 250 or 350 °C.", "doubts": ["Some of these results are doubtful; see the notes after them."], "whole_molecule": {"held_by": "no bond or hydrogen bond, going by distances", "shortest_distances_Å": {"its H to the face's W": 2.26}, "height_of_its_Hf_above_the_undisturbed_layer's_highest_heavy_atom_Å": 2.0, "bader_charge_of_the_bound_molecule_e": 0.05, "binding_energy_eV": {"r²SCAN+rVV10": -0.86, "rev-vdW-DF2": -0.64, "optB88-vdW": -0.92, "spread": "0.28 eV (33%)"}, "vibrations": "estimated", "desorption": {"log10_prefactor_per_second_at_250_C": 19.1, "log10_rate_constant_per_second": {"r²SCAN+rVV10": [10.2, 11.9, 13.1], "rev-vdW-DF2": [12.8, "at once", "at once"], "optB88-vdW": [9.5, 11.4, 12.6], "spread": [3.3, null, null]}}}, "fastest_reaction_by_r²SCAN+rVV10_at_250_C": {"equation": "Hf(NMe₂)₄ → C₈H₂₃HfN₄* + H*, by C–H scission", "doubts": ["Some of these results are doubtful; see the notes after them."], "sort": "scission of one of its C–H bonds", "lengths_at_its_top_Å": {"C–H, parting": 1.65}, "barrier_eV": {"r²SCAN+rVV10": 0.53, "rev-vdW-DF2": 0.54, "optB88-vdW": 0.58, "spread": "0.05 eV (9%)"}, "top_eV": {"r²SCAN+rVV10": -0.33, "rev-vdW-DF2": -0.1, "optB88-vdW": -0.34, "spread": "0.24 eV (73%)"}, "reaction_energy_eV": {"r²SCAN+rVV10": -0.99, "rev-vdW-DF2": -0.67, "optB88-vdW": -0.84, "spread": "0.32 eV (32%)"}, "vibrations": "estimated", "log10_prefactor_per_second_at_250_C": 11.7, "notes_on_the_results": {"doubts": ["By r²SCAN+rVV10 at 250 °C its H could return within a second, so its rate holds only if that H is carried off.", "The search moved inhibitors by up to 1.8 Å across the face, and the energies include that. No barrier to those moves was calculated, so the layer may block more than this shows."]}}, "other_reactions": [{"equation": "Hf(NMe₂)₄ → Hf(NMe₂)₃* + NMe₂*", "doubts": ["Some of these results are doubtful; see the notes after them."], "r²SCAN+rVV10": {"top_eV": -0.06, "reaction_energy_eV": -1.01}, "notes_on_the_results": {"doubts": ["At 250 °C its product mostly falls back.", "The search moved inhibitors by up to 1.8 Å across the face, and the energies include that. No barrier to those moves was calculated, so the layer may block more than this shows."]}}], "notes_on_the_results": {"doubts": ["The search moved inhibitors by up to 1.6 Å across the face, and the energies include that. No barrier to those moves was calculated, so the layer may block more than this shows."]}}, "HfO₂": {"note": "These take the layer as given, though r²SCAN+rVV10 doesn't show it to stay at 150 or 250 or 350 °C.", "not_searched": ["The clean face's reaction Hf(NMe₂)₄ → Hf(NMe₂)₃* + NMe₂* wasn't searched here."], "whole_molecule": {"held_by": "no bond or hydrogen bond, going by distances", "shortest_distances_Å": {"its Hf to an inhibitor's Cl": 3.74}, "height_of_its_Hf_above_the_undisturbed_layer's_highest_heavy_atom_Å": 0.7, "bader_charge_of_the_bound_molecule_e": 0.02, "binding_energy_eV": {"r²SCAN+rVV10": -0.74, "rev-vdW-DF2": -0.57, "optB88-vdW": -0.99, "HSE06-D3(BJ)": -0.78, "ωB97M-V": -0.93, "spread": "0.42 eV (57%)"}, "vibrations": "estimated", "desorption": {"log10_prefactor_per_second_at_250_C": 19.1, "log10_rate_constant_per_second": {"r²SCAN+rVV10": [11.6, 13.0, "at once"], "rev-vdW-DF2": ["at once", "at once", "at once"], "optB88-vdW": [8.7, 10.7, 12.0], "HSE06-D3(BJ)": [11.1, 12.6, "at once"], "ωB97M-V": [9.4, 11.3, 12.5]}}}, "fastest_reaction_by_r²SCAN+rVV10_at_250_C": {"equation": "Hf(NMe₂)₄ → HfC₈H₂₄N₄(H)*, with what it took from the face in brackets", "doubts": ["Some of these results are doubtful; see the notes after them."], "sort": "a reaction in which the face's O–H bond parts", "lengths_at_its_top_Å": {"O–H, parting": 1.18, "N–H, forming": 1.41}, "barrier_eV": {"r²SCAN+rVV10": 0.82, "rev-vdW-DF2": 0.85, "optB88-vdW": 0.84, "HSE06-D3(BJ)": 0.85, "ωB97M-V": 0.96, "spread": "0.14 eV (17%)"}, "top_eV": {"r²SCAN+rVV10": 0.07, "rev-vdW-DF2": 0.28, "optB88-vdW": -0.15, "HSE06-D3(BJ)": 0.06, "ωB97M-V": 0.03, "spread": "0.43 eV"}, "reaction_energy_eV": {"r²SCAN+rVV10": -0.44, "rev-vdW-DF2": -0.26, "optB88-vdW": -0.72, "HSE06-D3(BJ)": -0.46, "ωB97M-V": -0.57, "spread": "0.46 eV (105%)"}, "vibrations": "calculated and estimated", "log10_prefactor_per_second_at_250_C": 9.8, "notes_on_the_results": {"doubts": ["By r²SCAN+rVV10 at 250 °C its product mostly falls back, so its rate rests on the assumed further step, and would be higher if that is quicker."]}}, "other_reactions": [{"equation": "O–H* + Hf(NMe₂)₄ → O–Hf(NMe₂)₃* + HNMe₂", "doubts": ["Some of these results are doubtful; see the notes after them."], "r²SCAN+rVV10": {"top_eV": 1.79}, "notes_on_the_results": {"doubts": ["The search drew one of the face's own O atoms 2.6 Å up in the products, and the energies include that. No barrier to that was calculated.", "Other bonds changed too, or an inhibitor was pushed up, and the energies include that."]}}, {"equation": "O–[C₂H₆ClSi]* + Hf(NMe₂)₄ → O–Hf(NMe₂)₃* + [C₂H₆ClSi]NMe₂, where the inhibitor's group is in square brackets, and the product has changes beyond this equation (with the last product in the gas, 1 of the inhibitors' Si–Cl bonds parted, 1 more Si–N bond formed with an inhibitor's Si and 1 Hf–Cl bond formed with an inhibitor's Cl)", "doubts": ["Some of these results are doubtful; see the notes after them."], "notes_on_the_results": {"doubts": ["Its saddle wasn't followed down to the reactants and the products.", "Other bonds changed too, or an inhibitor was pushed up, and the energies include that."]}}]}}, "precursor_on_a_layer_with_one_molecule_missing": {"W(110)": {"note": "These take the layer as given, though r²SCAN+rVV10 doesn't show it to stay at 150 or 250 or 350 °C.", "not_searched": ["No further reaction was searched, since in the learned potential the precursor reacts freely with the face itself."], "whole_molecule": {"held_by": "no bond or hydrogen bond, going by distances", "shortest_distances_Å": {"its H to the face's W": 2.21}, "height_of_its_Hf_above_the_undisturbed_layer's_highest_heavy_atom_Å": 1.6, "bader_charge_of_the_bound_molecule_e": 0.06, "binding_energy_eV": {"r²SCAN+rVV10": -1.1, "rev-vdW-DF2": -0.86, "optB88-vdW": -1.12, "spread": "0.26 eV (24%)"}, "vibrations": "estimated", "desorption": {"log10_prefactor_per_second_at_250_C": 19.1, "log10_rate_constant_per_second": {"r²SCAN+rVV10": [7.3, 9.6, 11.1], "rev-vdW-DF2": [10.2, 11.9, 13.1], "optB88-vdW": [9.4, 10.9]}}}, "fastest_reaction_by_r²SCAN+rVV10_at_250_C": {"equation": "Hf(NMe₂)₄ → C₈H₂₃HfN₄* + H*, by C–H scission", "doubts": ["Some of these results are doubtful; see the notes after them."], "sort": "scission of one of its C–H bonds", "lengths_at_its_top_Å": {"C–H, parting": 1.63}, "barrier_eV": {"r²SCAN+rVV10": 0.37, "rev-vdW-DF2": 0.38, "optB88-vdW": 0.4, "spread": "0.03 eV (8%)"}, "top_eV": {"r²SCAN+rVV10": -0.73, "rev-vdW-DF2": -0.48, "optB88-vdW": -0.72, "spread": "0.25 eV (34%)"}, "reaction_energy_eV": {"r²SCAN+rVV10": -1.03, "rev-vdW-DF2": -0.71, "optB88-vdW": -0.99, "spread": "0.32 eV (31%)"}, "vibrations": "estimated", "log10_prefactor_per_second_at_250_C": 11.9, "notes_on_the_results": {"doubts": ["By r²SCAN+rVV10 at 250 °C its H could return within a second, so its rate holds only if that H is carried off."]}}, "log10_rate_of_the_fastest_reaction_per_site_per_second": {"r²SCAN+rVV10": [4.1, 3.9, 3.1], "rev-vdW-DF2": [3.2, 2.0, 1.2], "optB88-vdW": [4.1, 3.9, 3.0], "spread": [0.9, 1.9, 1.9]}}, "HfO₂": {"note": "These take the layer as given, though r²SCAN+rVV10 doesn't show it to stay at 150 or 250 or 350 °C.", "not_searched": ["The clean face's reaction Hf(NMe₂)₄ → Hf(NMe₂)₃* + NMe₂* wasn't searched here."], "whole_molecule": {"held_by": "no bond or hydrogen bond, going by distances", "shortest_distances_Å": {"its H to the face's H": 2.1}, "height_of_its_Hf_above_the_undisturbed_layer's_highest_heavy_atom_Å": 1.8, "bader_charge_of_the_bound_molecule_e": 0.01, "binding_energy_eV": {"r²SCAN+rVV10": -0.76, "rev-vdW-DF2": -0.61, "optB88-vdW": -0.99, "HSE06-D3(BJ)": -0.87}, "vibrations": "estimated", "desorption": {"log10_prefactor_per_second_at_250_C": 19.1, "log10_rate_constant_per_second": {"r²SCAN+rVV10": [11.4, 12.9, "at once"], "rev-vdW-DF2": ["at once", "at once", "at once"], "optB88-vdW": [8.6, 10.6, 12.0], "HSE06-D3(BJ)": [10.0, 11.8, 12.9], "ωB97M-V": [9.9, 11.7, 12.9]}}}, "fastest_reaction_by_r²SCAN+rVV10_at_250_C": {"equation": "O–H* + Hf(NMe₂)₄ → O–Hf(NMe₂)₃* + HNMe₂", "sort": "exchange of its NMe₂ with the face's O–H", "lengths_at_its_top_Å": {"O–H, parting": 1.11, "H–N, forming": 1.45, "Hf–O, forming": 2.38}, "barrier_eV": {"r²SCAN+rVV10": 0.37, "rev-vdW-DF2": 0.54, "optB88-vdW": 0.53, "HSE06-D3(BJ)": 0.54, "ωB97M-V": 0.34, "spread": "0.20 eV (54%)"}, "top_eV": {"r²SCAN+rVV10": -0.38, "rev-vdW-DF2": -0.06, "optB88-vdW": -0.46, "HSE06-D3(BJ)": -0.33, "ωB97M-V": -0.54, "spread": "0.48 eV (126%)"}, "desorption_barrier_of_the_by_product_eV": {"r²SCAN+rVV10": 0.22, "rev-vdW-DF2": 0.02, "optB88-vdW": 0.19, "HSE06-D3(BJ)": 0.06, "ωB97M-V": 0.38, "spread": "0.36 eV (164%)"}, "vibrations": "calculated and estimated", "log10_prefactor_per_second_at_250_C": 8.7}, "log10_rate_of_the_fastest_reaction_per_site_per_second": {"r²SCAN+rVV10": [-2.5, -3.2, -3.8], "rev-vdW-DF2": [-6.2, -6.3, -6.3], "optB88-vdW": [-1.5, -2.5, -3.1], "HSE06-D3(BJ)": [-3.0, -3.7, -4.2], "ωB97M-V": [-0.6, -1.7, -2.5], "spread": [5.6, 4.6, 3.8]}, "other_reactions": [{"equation": "Hf(NMe₂)₄ → HfC₈H₂₄N₄(H)*, with what it took from the face in brackets", "doubts": ["Some of these results are doubtful; see the notes after them."], "r²SCAN+rVV10": {"top_eV": 0.01, "reaction_energy_eV": -0.6}, "notes_on_the_results": {"doubts": ["At 250 °C its product mostly falls back.", "Its product has a HfC₈H₂₅N₄ with no bond to the face or the layer. Whether that would stay wasn't calculated."]}}, {"equation": "O–[C₂H₆ClSi]* + Hf(NMe₂)₄ → O–Hf(NMe₂)₃* + [C₂H₆ClSi]NMe₂, where the inhibitor's group is in square brackets", "doubts": ["Some of these results are doubtful; see the notes after them."], "notes_on_the_results": {"doubts": ["Its saddle wasn't followed down to the reactants and the products.", "Other bonds changed too, or an inhibitor was pushed up, and the energies include that."]}}]}}, "comparison": {"about": "These are calculated steps on ideal slabs, and no forecast of whether or where a film grows, even where the methods agree. A rule that we built on such steps called 22 of 50 published cases of selective deposition rightly (44%), where always saying “no selectivity” gets 25. What follows comes from the same states as the rates above. The precursor's uptake is how often an empty site gains it for at least a second. Where the bound molecule stays that long, every collision is assumed to count, less any that a calculated saddle before that state turns back. Otherwise it's the collisions times the chance of its likeliest reaction that leaves its central atom there. It has a range where a product can fall back or carry that atom off, or where the whole molecule, if it ignored its neighbours, would fill most sites but leaves within a second, as the further step that uses that state up takes a second or no time. Where r²SCAN+rVV10 has a by-product leave within that second, its calculated exit is the further step, and gives no range. By our own criterion the inhibitor stays where a lone molecule takes the layer's form within 100 s at 100 Pa, and then can't return to the gas within a second. A form that loses an H to a metal, or an acidic one to a bare metallic nitride's N or a metal's adsorbed O (whose hop to the metal is assumed), stays instead unless it's over 0.2 eV uphill in free energy, with that H adsorbed or gone as H₂ at 0.1 Pa, and always where we lack the H's energy. The layer is then taken to be complete, unless heat removes one of its molecules, or takes one over the top of a scission on a metal (other than a β hydrogen's), within a second, which may only thin it, and the precursor then has no rate. Nor has it where a form that wouldn't last crosses such a top, or loses one of two fragments other than H, sooner than it returns to the gas. Otherwise, where no form stays the surface is taken to be clean, though a few molecules may still break there, and where only another form does, whose layer wasn't calculated, the precursor has no rate. A layer is full by our own cut-off on what a further molecule gains, and a missing molecule's site is as it was before the inhibitor came. Further bonds, cross-links and reactions of a molecule's leftover ligands are left out, and only a few sorts of loss were searched. A form that has given off a by-product is assumed not to return, though on a hydroxylated oxide it might, by taking a neighbouring OH's proton.", "the_inhibitor's_fate": {"W(110)": {"note": "These leave out a possible way of decomposing, which wasn't searched.", "r²SCAN+rVV10": ["thins or decomposes", "thins or decomposes", "thins or decomposes"], "rev-vdW-DF2": ["thins or decomposes", "thins or decomposes", "thins or decomposes"], "optB88-vdW": ["thins or decomposes", "thins or decomposes", "thins or decomposes"]}, "HfO₂": {"r²SCAN+rVV10": ["thins or decomposes", "thins or decomposes", "thins or decomposes"], "rev-vdW-DF2": ["thins or decomposes", "thins or decomposes", "thins or decomposes"], "optB88-vdW": ["thins or decomposes", "thins or decomposes", "thins or decomposes"], "HSE06-D3(BJ)": ["thins or decomposes", "thins or decomposes", "thins or decomposes"], "ωB97M-V": ["stays", "thins or decomposes", "thins or decomposes"]}}, "log10_of_the_precursor's_uptake_on_W(110)_over_that_on_HfO₂": {"without the inhibitor": {"r²SCAN+rVV10": [0.0, 0.0, 0.0], "rev-vdW-DF2": [0.0, 0.0, 0.2], "optB88-vdW": [0.0, 0.0, 0.0], "spread": [0.0, 0.0, 0.2]}}, "at_250_C": {"the inhibitor": "By r²SCAN+rVV10, on W(110) the inhibitor thins or decomposes, and on HfO₂ it thins or decomposes. On W(110) heat breaks up a better-held molecule of the layer in very roughly 10^-9 s (C₂H₆Si* → CH₃* + CH₃Si*, -0.1 eV), though its fragments may rejoin. What that leaves can differ from the calculated gap. On HfO₂ heat removes a better-held molecule of the layer in very roughly 10^-5 s (C₂H₆ClOSi* + H* → C₂H₇ClOSi, +1.6 eV), which may only thin it, as it's crowded. What that leaves can differ from the calculated gap.", "without the inhibitor": "By r²SCAN+rVV10, on W(110) the precursor binds by 4.0 eV and stays, and is assumed to be taken up at every collision, which is an upper limit, as any barrier on its way in is left out. On HfO₂ the precursor is taken up by reacting (O–H* + Hf(NMe₂)₄ → O–Hf(NMe₂)₃* + HNMe₂), at about 10^4 s⁻¹. Its calculated uptake is within tenfold on the two by all 3 methods. It's over 1 s⁻¹ on both by all 3 methods."}}, "run_times": {"about": "Measured hours of all the calculations that this pair draws on, most of which other records share. A card is a GPU.", "programs": ["dft", "dft", "PET-MAD-S 1.6.0", "simple-dftd3 1.7"], "r²SCAN+rVV10": {"core_hours": 1566.09}, "rev-vdW-DF2": {"core_hours": 170.3}, "optB88-vdW": {"core_hours": 176.95}, "HSE06-D3(BJ)": {"core_hours": 289.53, "card_hours": 0.08}, "ωB97M-V": {"core_hours": 835.19, "card_hours": 0.17}, "searches, and other runs": {"core_hours": 498.59, "card_hours": 0.38}}}